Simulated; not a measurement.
{"formula": "TaCo3", "space_group": "R-3m", "property": "a calculation that gave no result", "of": {"calculation": "the phonons' Boltzmann equation", "settings": {"functional": "r2SCAN", "temperature": 300, "grain": 100}}, "method": {"name": "the phonons' Boltzmann equation, for the crystal as relaxed in r²SCAN", "program": "dft"}, "notes": ["The remaining notes are on the crystal's structure and ground state.", "r²SCAN puts the magnetic metals Cr, Fe and Co too low in energy beside many of their compounds, so one that has been made can seem unstable, most of all where that element is among its competing phases.", "r²SCAN can give a metal moments that are too large, or that the real one lacks, and can choose the wrong order."], "structure": {"cell": {"a": 5.129, "c": 18.711}, "sites": [["Ta", "3a", 0, 0, 0], ["Ta", "6c", 0, 0, 0.218], ["Co", "9e", 0.5, 0, 0], ["Co", "18h", 0.1753, 0.8247, 0.1102]], "relaxed_in": "r²SCAN", "starting_structure": "a measured one from the Crystallography Open Database"}, "ground_state": {"method": "r²SCAN", "program": "dft", "energy_above_hull_meV_per_atom": 21, "magnetic_order": "ferromagnetic"}, "notes_on_the_results": {"notes": ["The conductivity isn't settled, since in 9 of the 45 pairs of displaced supercells the electrons settled with other magnetic moments than the crystal's at rest. The supercells have other k-points and another smearing than the ground state, which can change a metal's moments too."]}, "run_times": {"this_calculation": ["Drawing of randomly displaced supercells: 1 s on 4 vCPUs (AMD EPYC).", "r²SCAN single point, 94 runs (spin-polarised): from 76 s (36 atoms, 36 k-points) to 7.3 min (60 atoms, 60 k-points) on 16 vCPUs (AMD EPYC), summing to 4.6 h.", "Together these used 74 vCPU-hours."]}}